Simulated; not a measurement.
{"title": "The residual resistivity of NiAl (CsCl type) with vacancies on sites of Al, 11.8 for each 100 of all its sites, which is 24% of its Al sites", "composition, at.%": {"Ni": 56.7, "Al": 43.3}, "the perfect crystal": "NiAl (CsCl type), Pm-3m (221)", "series": ["The residual resistivity of NiAl (CsCl type) with vacancies on sites of Al", "The residual resistivity of NiAl (CsCl type) with defects, about 12 for each 100 of all the crystal's sites", "The residual resistivity of aluminides with vacancies on sites of Al, about 12 for each 100 of all the crystal's sites"], "method": "The Kubo–Greenwood formula, summed by our own script on the levels and velocities of plane-wave PAW DFT in VASP 6.6.1, in r²SCAN, PBEsol and LDA, all on structures that PBEsol relaxed at 400 eV on 2×2×2 k-points. Each method has one self-consistent run on each cell, on 8 other inequivalent k-points, at 400 eV, with a Gaussian smearing of 0.1 eV and the PBE PAW datasets Al and Ni. These cells have no spin, since PBEsol, begun with parallel moments, had kept none over 0.15 μB by the end of its relaxation, though its iterations can lose weak ones. A periodic cell conducts perfectly by itself, so each one's conductivity, as a mean over directions, was summed with an added scattering rate η of 0.1 to 0.5 eV (a Lorentzian's half width), and fitted to 1/(ρ + aη) + cη. The result is the cells' mean ρ, and the extrapolation is our own. The atoms are at rest, so it leaves out phonons, as well as grain boundaries, surfaces, spin–orbit coupling and localisation beyond the cell.", "structures found by": "Three supercells of different shapes each had 106 Ni and 106 Al sites. In each, 25 random Al atoms were taken out. Each cell was shaken and relaxed on the learned potential PET-MAD, and PBEsol then relaxed its atoms and its cell. The disorder is frozen in, and wasn't annealed. We didn't calculate whether the crystal would hold so much, or would hold it in this form, so a real film may instead have other defects, clusters or a second phase.", "our tests": "We compared about 680 of our results with about 3 defects for each 100 sites, in PBEsol, with the dilute limit by another method and program, which they needn't match exactly. In hosts with ample carriers, about 530 defects with no spin gave a median of 0.99 times that limit, with four fifths between 0.78 and 1.22 times, and all between 0.3 and 2.5. Another 70 weak scatterers, whose limit is under 5 µΩ·cm, gave 0.8 to 2.3 times, and 34 that were run with spin 0.2 to 1.9. In semimetals and other hosts with few carriers, 46 gave 0.1 to 3.3 times. That leaves out the cases that we call unresolved and ten whose guests lay in another place, and no larger amount was compared. The functionals share these errors, so their spread is no bound on them.", "lab check": "This method narrowly passed its lab check on crystals. r²SCAN (or PBEsol, for three with moments) was off by a factor of 1.32 on average, where our limit for passing is 1.35, against the measured residual resistivities of 21 crystals with 2 to 26% of vacancies or solutes. It gave 0.6 to 1.3 times the measured value, but 3.5 times for one nitride whose perfect crystal is unstable. It put in the right order all ten pairs that differ only in amount, and whose measured values differ by over 20%. None had interstitials or exchanged atoms, and none was of NiAl, TiN, Ru, Mo, Rh or Ir.", "doubts": ["Some of these results are doubtful; see the notes after them."], "results": {"r²SCAN": {"the residual resistivity, in µΩ·cm": 54.2, "the same from each cell alone, µΩ·cm": [57.5, 64.8, 40.4], "the same from η of 0.2 to 0.6 eV, µΩ·cm": 55.1, "the same for the perfect crystal, which should give zero, µΩ·cm": 0.3, "states at the Fermi level, per eV and atom": 0.52, "the perfect crystal's states there": 0.38}, "PBEsol": {"the residual resistivity, in µΩ·cm": 50.7, "the same from each cell alone, µΩ·cm": [53.3, 60.6, 38.2], "the same from η of 0.2 to 0.6 eV, µΩ·cm": 51.6, "the same for the perfect crystal, which should give zero, µΩ·cm": 0.3, "states at the Fermi level, per eV and atom": 0.54, "the perfect crystal's states there": 0.39}, "LDA": {"the residual resistivity, in µΩ·cm": 49.5, "the same from each cell alone, µΩ·cm": [51.9, 59.2, 37.5], "the same from η of 0.2 to 0.6 eV, µΩ·cm": 50.4, "the same for the perfect crystal, which should give zero, µΩ·cm": 0.3, "states at the Fermi level, per eV and atom": 0.53, "the perfect crystal's states there": 0.39}}, "the methods' range, as % of their mean": 9, "the resistivity over the number of defects for each 100 of all the sites, µΩ·cm": {"r²SCAN": 4.6, "PBEsol": 4.3, "LDA": 4.2}, "each element's rough share of the states at the Fermi level within the atoms' spheres, in r²SCAN, %": {"Ni": 94, "Al": 6}, "the relaxed cells, in PBEsol": {"density, g/cm³": 6.08, "the perfect crystal's density, g/cm³": 6.1, "swelling over the perfect crystal with as many sites, % by volume (unsure by 0.5 points or more)": -7.1, "the largest principal strain of any cell against the perfect crystal, at equal volumes, % (unsure by up to 2 points)": 2.4, "rms move of the atoms from their sites, Å": 0.24, "shortest and typical distance from an atom of the first element to the nearest of the second, Å": {"Al–Al": [2.54, 2.72], "Al–Ni": [2.28, 2.39], "Ni–Ni": [2.31, 2.63]}}, "the first cell": {"vectors, Å": [[-0.089, -11.077, 5.679], [2.747, -5.554, -11.436], [13.733, 2.866, 2.813]], "atoms, Å": [["Al", 3.99, -9.67, -7.06], ["Al", 4.0, -15.28, -4.45], ["Al", 3.83, -12.46, -4.37], ["Al", 4.07, -9.67, -1.48], ["Al", 4.09, -9.64, 1.42], ["Al", 4.12, -9.65, 4.27], ["Al", 3.67, -6.66, -4.59], ["Al", 4.04, -6.84, -1.5], ["Al", 4.09, -6.79, 1.43], ["Al", 4.05, -6.84, 4.31], ["Al", 3.83, -4.49, -6.83], ["Al", 4.07, -4.04, 1.48], ["Al", 6.79, -9.63, -7.04], ["Al", 4.65, -1.67, -3.88], ["Al", 4.14, -1.36, 1.47], ["Al", 6.74, -15.27, -4.3], ["Al", 6.78, -12.47, -4.3], ["Al", 6.71, -12.45, -1.5], ["Al", 6.69, -9.67, -4.27], ["Al", 6.8, -9.71, -1.49], ["Al", 6.79, -9.63, 1.32], ["Al", 6.71, -6.9, -7.03], ["Al", 6.72, -6.84, -1.6], ["Al", 6.78, -6.76, 1.34], ["Al", 6.83, -6.82, 4.34], ["Al", 6.8, -4.13, -7.08], ["Al", 6.59, -3.98, -1.8], ["Al", 6.77, -3.96, 1.41], ["Al", 6.71, -1.36, -1.62], ["Al", 9.59, -6.94, -7.01], ["Al", 9.59, -4.24, -9.97], ["Al", 9.54, -12.41, -1.49], ["Al", 9.56, -9.65, -4.29], ["Al", 9.5, -9.63, 1.29], ["Al", 9.45, -9.67, 4.21], ["Al", 9.59, -6.89, -4.28], ["Al", 9.53, -6.85, -1.54], ["Al", 9.5, -6.81, 1.32], ["Al", 9.55, -6.83, 4.28], ["Al", 12.22, -12.39, -4.34], ["Al", 9.58, -4.14, -7.06], ["Al", 9.56, -4.07, -4.33], ["Al", 9.48, -4.03, -1.59], ["Al", 9.5, -4.04, 1.33], ["Al", 9.59, -4.03, 4.27], ["Al", 9.56, -1.29, -1.49], ["Al", 9.43, -1.32, 1.34], ["Al", 12.61, -6.92, -7.04], ["Al", 9.59, 1.37, 1.41], ["Al", 12.36, -12.42, -1.53], ["Al", 12.34, -9.7, -1.47], ["Al", 12.32, -9.68, 1.38], ["Al", 12.25, -9.7, 4.15], ["Al", 12.48, -6.93, -4.23], ["Al", 12.41, -6.91, -1.51], ["Al", 12.33, -6.85, 1.3], ["Al", 12.27, -6.83, 4.21], ["Al", 12.26, -6.87, 7.02], ["Al", 12.48, -4.17, -7.13], ["Al", 12.5, -4.11, -4.31], ["Al", 12.41, -4.06, -1.52], ["Al", 12.4, -3.97, 1.23], ["Al", 12.28, -3.96, 4.2], ["Al", 12.43, -1.31, -4.37], ["Al", 12.35, -1.33, -1.46], ["Al", 15.14, -4.21, -7.22], ["Al", 15.06, -12.35, -1.57], ["Al", 15.15, -9.72, 1.43], ["Al", 1.34, -12.56, 1.43], ["Al", 15.17, -7.07, -1.43], ["Al", 1.37, -9.72, -1.42], ["Al", 1.33, -9.72, 1.43], ["Al", 1.31, -9.72, 4.19], ["Al", 15.48, -3.75, -3.97], ["Al", 1.36, -6.86, -1.49], ["Al", 1.26, -6.78, 1.39], ["Al", 3.99, -12.41, -7.23], ["Al", 1.32, -4.14, -1.49], ["Al", 1.18, -4.03, 1.4], ["Al", 1.45, -1.48, -1.54], ["Al", 4.12, -6.98, -10.12], ["Ni", 16.26, -8.07, -5.74], ["Ni", 13.7, 2.76, 2.67], ["Ni", 2.57, -13.82, -5.89], ["Ni", 2.72, -14.0, -2.78], ["Ni", 2.42, -11.21, -5.97], ["Ni", 2.76, -11.21, -2.72], ["Ni", 2.81, -11.15, 0.04], ["Ni", 2.85, -11.21, 2.81], ["Ni", 2.77, -8.16, -8.37], ["Ni", 2.65, -8.49, -5.64], ["Ni", 2.71, -8.29, -2.99], ["Ni", 2.7, -8.23, 0.01], ["Ni", 2.67, -8.22, 2.83], ["Ni", 2.77, -5.58, -8.69], ["Ni", 2.11, -4.7, -4.95], ["Ni", 2.82, -5.38, -2.79], ["Ni", 2.72, -5.4, -0.03], ["Ni", 2.66, -5.4, 2.85], ["Ni", 3.0, -2.62, -5.6], ["Ni", 2.78, -2.97, -3.05], ["Ni", 2.87, -2.77, -0.16], ["Ni", 2.82, -0.08, -0.13], ["Ni", 5.37, -13.83, -5.77], ["Ni", 5.26, -13.88, -2.87], ["Ni", 5.33, -11.06, -5.66], ["Ni", 5.3, -11.12, -2.92], ["Ni", 5.39, -11.17, 0.01], ["Ni", 5.52, -10.83, 2.84], ["Ni", 5.37, -8.24, -8.48], ["Ni", 5.29, -8.22, -5.6], ["Ni", 5.3, -8.22, -3.04], ["Ni", 5.41, -8.22, -0.08], ["Ni", 5.48, -8.19, 2.86], ["Ni", 5.48, -8.27, 5.74], ["Ni", 5.35, -5.56, -8.5], ["Ni", 5.54, -5.52, -5.52], ["Ni", 5.34, -5.57, -3.11], ["Ni", 5.36, -5.31, -0.17], ["Ni", 5.49, -5.39, 2.95], ["Ni", 5.33, -2.72, -5.9], ["Ni", 6.64, -3.84, -4.26], ["Ni", 5.42, -2.68, -0.09], ["Ni", 5.47, -2.72, 3.02], ["Ni", 5.5, -0.03, -0.03], ["Ni", 8.16, -13.85, -2.9], ["Ni", 8.21, -11.04, -5.66], ["Ni", 8.19, -11.07, -2.91], ["Ni", 8.14, -11.17, 0.02], ["Ni", 8.12, -11.06, 2.69], ["Ni", 8.11, -8.24, -5.6], ["Ni", 8.13, -8.27, -2.92], ["Ni", 8.13, -8.21, -0.15], ["Ni", 8.12, -8.21, 2.81], ["Ni", 8.1, -8.29, 5.71], ["Ni", 8.21, -5.57, -8.48], ["Ni", 8.1, -5.51, -5.59], ["Ni", 8.05, -5.49, -3.04], ["Ni", 8.06, -5.36, -0.19], ["Ni", 8.14, -5.38, 2.87], ["Ni", 8.19, -2.64, -5.68], ["Ni", 8.24, -2.5, -3.1], ["Ni", 8.04, -2.67, -0.16], ["Ni", 8.17, -2.67, 2.92], ["Ni", 8.07, 0.05, -0.13], ["Ni", 10.91, -13.86, -2.89], ["Ni", 10.93, -10.94, -5.72], ["Ni", 10.89, -11.01, -2.9], ["Ni", 10.88, -11.05, -0.07], ["Ni", 10.81, -11.09, 2.66], ["Ni", 11.05, -8.31, -5.63], ["Ni", 10.97, -8.33, -2.87], ["Ni", 10.91, -8.27, -0.12], ["Ni", 10.87, -8.25, 2.77], ["Ni", 10.9, -8.32, 5.67], ["Ni", 10.99, -5.57, -8.45], ["Ni", 11.07, -5.52, -5.67], ["Ni", 11.01, -5.45, -2.91], ["Ni", 10.94, -5.42, -0.14], ["Ni", 10.93, -5.41, 2.73], ["Ni", 10.93, -5.38, 5.74], ["Ni", 11.04, -2.73, -5.73], ["Ni", 10.97, -2.66, -2.97], ["Ni", 10.9, -2.67, -0.09], ["Ni", 10.99, -2.61, 2.66], ["Ni", 11.04, 0.02, 0.04], ["Ni", 11.07, -0.05, 2.72], ["Ni", 13.7, -13.89, -3.0], ["Ni", 13.7, -10.93, -3.03], ["Ni", 13.79, -11.05, -0.05], ["Ni", 13.92, -0.1, -2.87], ["Ni", 13.83, -8.42, -5.47], ["Ni", 13.77, -8.43, -2.92], ["Ni", 13.76, -8.35, -0.03], ["Ni", 13.69, -8.27, 2.81], ["Ni", 13.61, -8.31, 5.63], ["Ni", 14.03, -5.55, -5.54], ["Ni", 13.92, -5.46, -2.86], ["Ni", 13.82, -5.45, -0.14], ["Ni", 13.69, -5.41, 2.77], ["Ni", 13.61, -5.38, 5.64], ["Ni", 13.91, -2.7, -5.69], ["Ni", 13.74, -2.63, -2.9], ["Ni", 14.06, -2.68, -0.41], ["Ni", 13.57, -2.52, 2.75], ["Ni", 13.67, 0.03, -0.06], ["Ni", 13.57, 0.09, 2.56]]}, "notes_on_the_results": {"doubts": ["These vacancies began as plain ones. In our other runs a lone one on some or all of those sites is only metastable, as it's lower once an atom of the other element has moved into it. We didn't calculate that form's resistivity.", "In the relaxation up to 14 of a cell's atoms on sites moved by over 0.6 Å, so many of its defects may have changed their form, and the name says only how they began.", "A relaxation stopped early, with forces of up to 0.40 eV/Å and pressures of up to 0.3 GPa."]}, "run_times": ["relaxations with the learned potential PET-MAD, and not DFT, 4 runs (187 to 212 atoms): 31 to 123 s each on 4 vCPUs (AMD EPYC).", "PBEsol test for moments, in VASP, 4 runs (187 to 212 atoms): 1,608 to 3,719 s each on 32 vCPUs (AMD EPYC).", "PBEsol relaxation, in VASP, 10 runs (187 to 212 atoms): 535 to 4,573 s each on 32 vCPUs (AMD EPYC, Intel Xeon).", "r²SCAN single point with optical matrix elements, in VASP, 6 runs (187 to 212 atoms): 1,795 to 4,125 s each on 32 vCPUs (AMD EPYC, Intel Xeon).", "PBEsol single point with optical matrix elements, in VASP, 6 runs (187 to 212 atoms): 1,602 to 2,307 s each on 32 vCPUs (AMD EPYC, Intel Xeon).", "LDA single point with optical matrix elements, in VASP, 6 runs (187 to 212 atoms): 1,388 to 3,003 s each on 32 vCPUs (AMD EPYC, Intel Xeon)."]}